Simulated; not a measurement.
{"formula": "PdP2O6", "space_group": "Pmna", "property": "spin–orbit splittings at the band edges", "method": {"name": "r²SCAN with spin–orbit coupling", "program": "dft", "known_error": "In our tests on 11 semiconductors with no atom heavier than tellurium, r²SCAN's split-off energies were typically 5% under the measured ones (in Carrier and Wei, arXiv:cond-mat/0403409), while its gaps are usually too narrow, and its spin splittings have had only one test against measurement (Sakano et al., arXiv:1205.3005)."}, "notes": ["The bands, and so the gap, were made self-consistent with spin–orbit coupling, with no atom moved.", "The crystal has an inversion, which with time reversal keeps every level twofold, so no band's spins are split.", "Coordinates of k are in the reciprocal axes of the conventional cell.", "The remaining notes are on the crystal's structure and ground state.", "In our tests on compounds of Rh, Ir, Pd, Pt or Au with oxygen or a halogen, the gap in r²SCAN was typically 30 to 50% narrower than HSE06's, which may itself be too wide."], "structure": {"cell": {"a": 12.495, "b": 4.582, "c": 4.271}, "sites": [["Pd", "2a", 0, 0, 0], ["P", "4f", 0.1722, 0.5, 0], ["O", "4g", 0.25, 0.3523, 0.25], ["O", "8i", 0.1135, 0.2642, 0.8287]], "relaxed_in": "r²SCAN", "starting_structure": "a measured one from the Crystallography Open Database"}, "values": {"r²SCAN_gap_without_the_coupling_eV": 2.21, "r²SCAN_gap_with_the_coupling_eV": 2.16, "valence_top_at": "zone-boundary point k = (0.5, 0.5, 0.5)", "conduction_bottom_at": "Γ", "valence_spin_splitting_meV": 0, "valence_spin_splitting_coefficient_α_eV_Å": 0, "conduction_spin_splitting_meV": 0, "conduction_spin_splitting_coefficient_α_eV_Å": 0}, "ground_state": {"method": "r²SCAN", "program": "dft", "energy_above_hull_meV_per_atom": 0, "magnetic_order": "none"}, "notes_on_the_results": {"notes": ["Without the coupling, neither edge is a threefold level that lies clear of the other bands, so no split-off energy is given."]}, "run_times": {"this_property": ["r²SCAN+SOC single point with band energies (18 atoms, 40 k-points, with a search for the band edges): 3.8 min on 16 vCPUs (AMD EPYC)."]}}